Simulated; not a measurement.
{"formula": "Cs2AgSe6", "space_group": "P-1", "property": "orbital make-up of the electronic states", "method": {"name": "r²SCAN+rVV10, with Löwdin's projections of the states", "program": "our DFT code", "known_error": "In our tests on 61 crystals, our DFT code and VASP agreed within 0.05 eV on a centre and 1 point on a share nine times in ten, but another choice of orbitals often changes a share by 10 to 60% of itself, and typically moves a centre by 0.1 eV, or by 0.3 for an early metal's d and 0.7 for a metal's p."}, "notes": ["Our DFT code projects the states on free atoms' orbitals, made orthogonal by Löwdin's method, and our own script averages over energy, so counts and shares are approximate.", "A shell's centre is the mean energy of the middle 80% of its filled states, over all its element's atoms, and its marks are the means around their 10% and 90% points. Its count includes its share of the bonds, so a formally empty shell has one too.", "Energies are from the Fermi level, and states are counted down to −12 eV, or −17 for Cs 5p and Se 4p. A shell may have gaps between its marks, so its centre is a mean and needn't be a level. Weight in a distant band can pull a mark far out, and the centre too.", "Densities of states are of both spins, and are converged to about 5%, except beside narrow peaks and in dips. Those at the Fermi level are averaged over about 0.1 eV, so beside a steep edge they take in its tail.", "The empty d shell of Cs isn't projected on, though those of Ca, Sr and Ba are. So the other atoms' figures take in part of that weight, and can read up to about a fifth higher than they would beside one of those three.", "The rest of the states lies in shells that aren't named, such as most elements' outer s, or in no orbital, as between the atoms. Most metals' empty p shells aren't projected on, so their neighbours' counts and shares take in part of that weight.", "These states are calculated without spin–orbit coupling, which would split Cs 5p and Se 4p."], "structure": {"cell": {"a": 6.697, "b": 6.817, "c": 7.256, "alpha": 83.91, "beta": 83.22, "gamma": 64.74}, "sites": [["Cs", "2i", 0.3382, 0.2895, 0.6528], ["Ag", "1a", 0, 0, 0], ["Se", "2i", 0.1024, 0.1269, 0.2848], ["Se", "2i", 0.2388, 0.3781, 0.1405], ["Se", "2i", 0.3788, 0.7512, 0.8119]], "relaxed_in": "r²SCAN+rVV10", "starting_structure": "a calculated one from the Alexandria database"}, "values": {"filled_shells": {"Cs 5p": {"electrons_per_atom": 6.0, "centre_eV": -8.64, "lower_mark_eV": -8.8, "upper_mark_eV": -8.3}, "Ag 4d": {"electrons_per_atom": 9.7, "centre_eV": -4.3, "lower_mark_eV": -5.4, "upper_mark_eV": -3.1}, "Se 4p": {"electrons_per_atom": 4.4, "centre_eV": -2.98, "lower_mark_eV": -6.5, "upper_mark_eV": -1.0}}, "states_at_the_fermi_level_per_eV_per_atom": 0.21, "mean_states_per_eV_per_atom_in_ranges_from_the_fermi_level": {"−1.5 to 0 eV": 0.56, "−0.3 to 0 eV": 0.2, "0 to 0.3 eV": 0.28, "0 to 1.5 eV": 0.17}, "shares_at_the_fermi_level_percent": {"Se 4p": 85, "Ag 4d": 10, "the rest": 5}, "states_at_the_fermi_level_per_eV_per_atom_of_its_element": {"Ag 4d": 0.19, "Se 4p": 0.27}}, "ground_state": {"method": "r²SCAN+rVV10", "program": "our DFT code", "energy_above_hull_meV_per_atom": 41, "magnetic_order": "none"}, "notes_on_the_results": {"notes": ["Within 1.5 eV of the Fermi level the density of states, per eV and atom and averaged over about 0.1 eV, is highest (1.19) at −1.45 eV. It stays above half of that from −2.12 to −0.78 eV, which reaches beyond those 1.5 eV. Unaveraged, it is under 0.002, as in a gap or a very light band, from about +0.48 to +0.98 eV."]}, "run_times": {"this_property": ["Our DFT code, r²SCAN+rVV10 single point with density of states (9 atoms, 180 k-points, 1,089-point k-mesh for the density of states): 2.1 min on 16 vCPUs (Intel Xeon)."]}}